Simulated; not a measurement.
{"formula": "LaGaO3", "space_group": "R-3c", "property": "Raman spectrum", "method": {"name": "harmonic modes at Γ, from force constants, Born charges and Raman tensors by perturbation theory in r²SCAN, with Placzek's formula for a powder's areas at 532 nm and 300 K, off resonance", "program": "The DFT code, with our own scripts for the modes, their symmetries and their areas", "known_error": "In our tests on 40 insulators, half of 110 measured Raman lines were met within 1.4%, and nine in ten within 7%; the line of largest area was the one that is measured strongest in 8 of 10 crystals (whose spectra we took from memory), and no efficiency was set against a measured one."}, "notes": ["Strongest means of largest area. Widths aren't calculated, and a narrow line may stand taller.", "The remaining notes are on the crystal's structure and ground state.", "The gap in r²SCAN is typically 20 to 30% too narrow, by our tests."], "values": {"lines_allowed_by_symmetry": 5, "strongest_line_cm-1": 279, "strongest_line_percent_of_area": 47, "strongest_line_efficiency_1e-9_per_cm_per_sr": 69, "total_efficiency_1e-9_per_cm_per_sr": 150, "lines": [{"frequency_cm-1": 37, "symmetry": "Eg", "area_percent_of_strongest": null, "kinetic_energy_and_motion": "O 84%, La 16%"}, {"frequency_cm-1": 167, "symmetry": "Eg", "area_percent_of_strongest": 63, "kinetic_energy_and_motion": "La 84%, O 16%"}, {"frequency_cm-1": 279, "symmetry": "A1g", "area_percent_of_strongest": 100, "kinetic_energy_and_motion": "O 100%"}, {"frequency_cm-1": 409, "symmetry": "Eg", "area_percent_of_strongest": 7, "kinetic_energy_and_motion": "O 100%; stretches Ga–O"}, {"frequency_cm-1": 442, "symmetry": "Eg", "area_percent_of_strongest": 43, "kinetic_energy_and_motion": "O 100%"}], "optical_modes_by_where_symmetry_allows_them": {"Raman": "A1g + 4Eg", "infrared": "3A2u + 5Eu", "neither Raman nor infrared": "2A1u + 3A2g"}, "mean_electronic_permittivity": 4.65}, "structure": {"cell": {"a": 5.531, "c": 13.351}, "sites": [["La", "6a", 0, 0, 0.25], ["Ga", "6b", 0, 0, 0], ["O", "18e", 0.4389, 0, 0.25]], "relaxed_in": "r²SCAN", "starting_structure": "a calculated one from the Materials Project"}, "ground_state": {"method": "r²SCAN", "program": "dft", "energy_above_hull_meV_per_atom": 0, "magnetic_order": "none"}, "notes_on_the_results": {"notes": ["Its lines under 50 cm⁻¹ aren't counted among the strongest, in the shares or in the efficiencies. They lie close to the laser's own line, and their areas go nearly as the inverse square of an unsure frequency. As calculated, and in percent of the strongest line above 50 cm⁻¹, the area is 2043 at 37 cm⁻¹.", "A separate calculation of its harmonic spectrum, by frozen waves, found no imaginary mode at its own wavevectors."]}, "run_times": {"this_property": ["r²SCAN DFPT Γ-point phonons, permittivity and Born charges with their ground state (10 atoms, 80 k-points, 96-point k-mesh for the field's response in a reduced basis): 2.2 min on 16 vCPUs (Intel Xeon).", "r²SCAN DFPT Raman tensors and χ⁽²⁾ with their ground state (10 atoms, 3×3×3 k-mesh, 6×6×6 k-mesh for the field's response in a reduced basis): 9.1 min on 16 vCPUs (Intel Xeon).", "Together these used 3.0 vCPU-hours."]}}